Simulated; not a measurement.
{"film": "amorphous Ga–Zn oxide (Ga:Zn = 2:1)", "defect": "one H in an oxygen vacancy", "series": "Single H atoms in oxygen vacancies in amorphous Ga–Zn oxide (Ga:Zn = 2:1), from site to site", "method": "Plane-wave PAW DFT in our DFT code, at the one k-point (¼, ¼, ¼) and at the film's own fixed lattice. r²SCAN found the structures, with the middle of a smooth cutoff at 330 eV in the searches and then at 540 eV. HSE06, DD-PBE0 and HISS are single points at those structures, at 510 eV. DD-PBE0 has 1/ε∞ = 0.313 of exact exchange, by the film's calculated ε∞, and HISS is a double range-separated hybrid. An even number of electrons was relaxed without spin, and then tested for a lower magnetic state in r²SCAN, but in the hybrids only at saddles with a narrow gap. \"HSE06, relaxed\" is no single point, but has each structure converged again in HSE06. At each charge DFT relaxed starting structures about the site, and for a full shell that stayed there a learned potential proposed more. The lowest form at the site was taken, which needn't be the lowest in the cell. Where hops were searched, it then settled, step by step, into any lower minimum that it reaches with its electrons kept, either over less than 0.2 eV or, if that minimum is no hop away, by a way no higher than its lowest hop. Values are for the settled form unless they say otherwise. Only forms with the H on metal were searched, and a hydroxyl beside trapped electrons may lie lower. Further electrons count as the defect's if a metal within 4.2 Å of the H has a good share of them, so their trap may be a new bond beside it. Some starts at −1 moved metals or an O by 1 to 3 Å to make room for one, and how fast such a form arises is unknown. The learned potential followed up only the first round of those starts, and only where that gave a new or lower form. A formation energy has the Fermi level at the conduction edge, counts O from ½O₂ and H from ½H₂ at rest, and has Kumagai and Oba's correction for a charge's images. A level (q/q′) is the Fermi level at which those charges tie. Levels are counted from the same method's conduction edge in the perfect cell, with its atoms at rest, so a negative one is in the gap and a positive one in the band. That edge is at Γ, from a 2×2×2 mesh. Electrons that spread over more than a quarter of the atoms are the band's, and give no value. Atoms' shares and charges, lengths and harmonic wavenumbers are r²SCAN's. A free energy adds the ideal gas and three modes for each atom that comes or goes, and no other change in the film's vibrations or edges. To see whether the glass itself had relaxed, each full shell's form was undone, with any missing O put back in the best of up to 25 holes. A form one hop away wasn't, and may include such a gain. It's the end of one of the lowest few hops, and others may end lower. In, Ga and Zn count as bonded to O within 2.65, 2.35 and 2.5 Å, and to H within 2.45, 2.2 and 2.25. A bond to O is broken or made if it passes that by 0.15 Å on both sides. Coordinates are in Å from the O, the vacant site, the H or the middle of two H.", "film's_making": "The film is modelled by 8 cubic, periodic and stoichiometric cells of 168 atoms, with no surface and no hydrogen of their own. A learned potential cooled each from a melt, at 10 K/ps from 1,900 to 700 K, at no pressure. r²SCAN relaxed the cells to zero pressure, though a cube keeps a shear stress of about 1 GPa, and aged them: it put a vacancy (neutral, and +2) or a proton at each O, or a hydride beside each metal atom, relaxed, undid that and relaxed again, and kept any form that was over 0.04 eV lower with no O–O or metal–metal bond. A wider search can still find lower ones. A sputtered or ALD film isn't made so, and its structure may differ.", "known_errors": "At 34 sites r²SCAN's search was repeated with twice the effort and another seed. Of their 60 forms, 49 kept their energy within 0.05 eV. Seven came out lower, by up to 0.4 eV (about 30% of r²SCAN's gap), and four higher, by up to 0.75. Forms in five compositions were relaxed again in cells eight times as large, in r²SCAN at the lower cutoff and with no new search. Some bare vacancies then gave their electrons to the band, and fell by 0.4 to 1.5 eV (30% of r²SCAN's gap or more), so the small cell can hold forms that a film wouldn't. They were all three neutral ones whose filled level lay within 0.3 eV of the conduction edge, three of 13 from there to 0.7, and seven of nine at +1 within 0.6, but none of 13 deeper forms. With electrons kept at the defect, 39 levels moved by 0.05 eV (root mean square; 4% of that gap), and 81 formation energies by 0.06, but 20 others, in which more than five atoms move over 0.5 Å, by 0.18 (15%). At the same structures, 16 r²SCAN levels differed in VASP by 0.04 eV, and 40 formation energies by 0.07 (root mean squares; 3 and 5% of the gap). From each method's conduction edge, 29 levels lay on average 0.57 eV higher in r²SCAN than in the RPA with G₀W₀'s edge, and 0.40 higher in HSE06 (19 and 14% of G₀W₀'s gap). DD-PBE0's and HISS's differed from the RPA's by 2 and 5% of it (root mean squares), though their gaps are 17% wider. Those tests were made before starts that rearrange the film were added at −1. With about twice the starts, that form's energy then stayed within 0.05 eV at 11 of 16 sites, fell at two, by up to 0.7 eV (about half of r²SCAN's gap), and rose at three, by up to 0.5. In cells eight times as large, 20 forms with two electrons trapped beside one H were relaxed again too. Five of the nine whose filled level lay over r²SCAN's conduction edge or within 0.3 eV of it gave them to the band, but none of 11 deeper ones. With their electrons kept, their levels moved by 0.05 eV (root mean square; 3% of r²SCAN's gap). ", "lab_check": "We found no measured thermodynamic level or formation energy of this defect in an amorphous film, so those and their trends with composition are unchecked. In crystalline ZnO, r²SCAN makes H on an O site a shallow donor, as is observed. Five of hydrogen's harmonic wavenumbers in crystalline ZnO and In₂O₃ were 5.3% from measured ones in r²SCAN (root mean square, with the stretches' anharmonicity taken out), which just misses our bar of 5%. This defect's two were 8% low and 5% high. HSE06's gap of amorphous InGaZnO₄ is 21% under measured ones, and DD-PBE0's and HISS's are 8 to 9% over.", "cell": {"atoms": "Ga48 Zn24 O96", "side_Å": 12.69, "film's_density_g/cm³": 5.08}, "site": "cell 3, site 167 (Ga3), an O that was chosen at random, apart from its cell's others", "that_O_in_the_perfect_film": {"its_metals_(and_how_many_O_each_has)": "Ga at 1.84 Å (4 O), Ga at 1.86 Å (4 O), Ga at 1.89 Å (5 O)", "Bader_charge_e": -1.33, "electron's_potential_energy_over_the_mean_at_O_eV": -0.31, "atoms_within_3.5_Å_xyz": "O 0.00 0.00 0.00; Ga -1.20 1.29 -0.54; Ga 0.35 -0.33 1.80; Ga 0.88 -0.97 -1.36; O 0.90 -2.66 -0.51; O 0.31 1.39 2.48; O -0.18 2.54 -1.45; O 2.81 -0.63 -0.83; O -2.02 0.73 -2.11; O 1.06 0.23 -2.84; O 1.99 -1.09 2.07; O -0.84 -1.44 2.62; O -0.51 -1.82 -2.50; O -2.23 2.11 0.72; Zn -0.37 1.52 -3.11"}, "cell's_gap_eV": {"r²SCAN": 1.63, "HSE06": 2.83, "DD-PBE0": 4.18, "HISS": 3.8, "HSE06, relaxed": 2.89}, "calculated_static_permittivity_in_the_correction": 10.4, "charges": [{"charge": "+1", "starting_structures": "28", "hydrogen_is": "H on metal", "hydrogen": [{"nearest_O_Å": 2.77, "its_metals": "Ga at 1.66 Å (3 O), Ga at 1.83 Å (4 O)", "Bader_charge_e": -0.45}], "from_the_chosen_site_Å": 0.23, "film's_change": {"furthest_move": "Ga by 1.08 Å", "move_over_0.5_Å": "1 Ga, 2 O and 1 Zn", "bonds_broken": "1 Ga–O and 1 Zn–O", "bonds_made": "2 Ga–O and 1 Zn–O"}, "atoms_within_3.5_Å_xyz": "H 0.00 0.00 0.00; Ga -1.08 1.21 -0.35; Ga 0.99 -0.98 -1.18; O -0.05 2.48 -1.23; O 0.97 -2.60 -0.25; O -1.90 0.73 -1.95; O 1.16 0.25 -2.63; O -0.36 -1.83 -2.30; O 2.88 -0.61 -0.62; O 0.23 1.38 2.67; O -2.07 2.11 0.91; Ga 0.72 -0.34 3.05; Zn -0.28 1.54 -2.94; O -0.68 -1.49 2.95; O -3.37 -0.19 0.33; O 2.27 -0.91 2.37", "H's_wavenumbers_cm⁻¹": [1570, 962, 666], "formation_energy_eV": {"r²SCAN": 4.56, "HSE06": 4.7, "DD-PBE0": 5.29, "HISS": 5.29, "HSE06, relaxed": 4.72}, "of_which_the_images'_correction_in_r²SCAN_eV": 0.14, "to_add_for_a_free_energy_eV": {"for its H, against 0.05 bar of H₂": {"100 °C": 0.31}, "note": "Those two gases can't be in equilibrium together. In H₂, water sets a far lower potential for O, which wasn't calculated."}}, {"charge": "0", "starting_structures": "11, of which 4 gave electrons to the conduction band and 1 trapped their charge elsewhere in the film", "hydrogen_is": "H on metal", "hydrogen": [{"nearest_O_Å": 2.386, "its_metals": "Ga at 1.68 Å (4 O), Ga at 1.68 Å (4 O)", "Bader_charge_e": -0.45}], "trapped_electrons": {"of_the_highest_filled_level": "Zn with 3 O has 26% (and gains 0.36 e), Ga with 4 O has 16% (and gains 0.32 e)", "closest_of_those_metals": "Zn–Ga at 2.52 Å, against 3.05 in the perfect film"}, "from_the_chosen_site_Å": 0.54, "film's_change": {"furthest_move": "O by 1.27 Å", "move_over_0.5_Å": "4 O, 3 Zn and 1 Ga", "bonds_broken": "4 Zn–O", "bonds_made": "2 Ga–O and 5 Zn–O"}, "trapped_electrons'_Kohn–Sham_level_eV": {"r²SCAN": -0.54, "HSE06": -1.19, "DD-PBE0": -2.37, "HISS": -1.82, "HSE06, relaxed": -1.22}, "formation_energy_eV": {"r²SCAN": 5.26, "HSE06": 5.27, "DD-PBE0": 5.41, "HISS": 5.77, "HSE06, relaxed": 5.27}}, {"charge": "−1", "starting_structures": "54, of which 14 gave electrons to the conduction band, 4 trapped their charge elsewhere in the film and 2 went to another place or bonding", "hydrogen_is": "H on metal", "hydrogen": [{"nearest_O_Å": 2.335, "its_metals": "Ga at 1.64 Å (4 O), Ga at 1.73 Å (4 O)", "Bader_charge_e": -0.45}], "trapped_electrons": {"of_the_highest_filled_level": "Zn with 3 O has 25% (and gains 0.62 e), Ga with 4 O has 19% (and gains 0.60 e)", "closest_of_those_metals": "Zn–Ga at 2.30 Å, against 3.05 in the perfect film"}, "from_the_chosen_site_Å": 0.58, "film's_change": {"furthest_move": "O by 1.46 Å", "move_over_0.5_Å": "3 O, 2 Zn and 1 Ga", "bonds_broken": "3 Zn–O", "bonds_made": "1 Ga–O and 3 Zn–O"}, "atoms_within_3.5_Å_xyz": "H 0.00 0.00 0.00; Ga 0.99 -0.71 -1.11; Ga -0.57 1.63 0.01; O 0.87 1.67 1.39; O -1.61 1.15 -1.56; O 1.12 -2.42 -0.30; O -0.39 -1.53 -2.20; O 1.21 0.53 -2.55; O 2.85 -0.31 -0.47; O -0.55 -1.14 2.83; O 0.26 2.91 -1.10; Zn 2.81 0.92 1.04; Ga 0.48 0.40 3.10; O -1.87 2.53 0.99; O -3.24 0.24 0.70; Zn -0.18 1.90 -2.73; O 2.17 -0.32 2.64; Zn -0.58 -3.16 -1.22", "H's_wavenumbers_cm⁻¹": [1743, 1036, 802], "trapped_electrons'_Kohn–Sham_level_eV": {"r²SCAN": -0.54, "HSE06": -1.21, "DD-PBE0": -2.36, "HISS": -1.79, "HSE06, relaxed": -1.27}, "formation_energy_eV": {"r²SCAN": 5.12, "HSE06": 4.83, "DD-PBE0": 4.41, "HISS": 4.93, "HSE06, relaxed": 4.8}, "of_which_the_images'_correction_in_r²SCAN_eV": 0.11, "to_add_for_a_free_energy_eV": {"note": "Those two gases can't be in equilibrium together. In H₂, water sets a far lower potential for O, which wasn't calculated."}}], "level_(+1/−1)_from_the_conduction_edge_eV": {"r²SCAN": 0.28, "HSE06": 0.06, "DD-PBE0": -0.44, "HISS": -0.18, "HSE06, relaxed": 0.04}, "stable_charge_at_the_conduction_edge,_before_any_hop": {"r²SCAN": "+1", "HSE06": "+1", "DD-PBE0": "−1", "HISS": "−1", "HSE06, relaxed": "+1"}, "those_methods_agree_on_it": false, "formation_energy_of_this_site's_vacancy_with_no_H,_before_any_settling_elsewhere,_by_charge_eV": {"+2": {"r²SCAN": 5.4, "HSE06": 5.73, "DD-PBE0": 6.93, "HISS": 6.88, "HSE06, relaxed": 5.77}, "0": {"r²SCAN": 4.63, "HSE06": 4.5, "DD-PBE0": 4.67, "HISS": 5.03, "HSE06, relaxed": 4.49}}, "energy_of_filling_it_from_H₂,_for_each_H,_with_electrons_at_the_conduction_edge_eV": {"from charge 0 to +1": {"r²SCAN": -0.07, "HSE06": 0.2, "DD-PBE0": 0.62, "HISS": 0.26, "HSE06, relaxed": 0.23}, "from charge +2 to +1": {"r²SCAN": -0.85, "HSE06": -1.02, "DD-PBE0": -1.64, "HISS": -1.59, "HSE06, relaxed": -1.04}}, "notes": ["At charge 0, in r²SCAN, the highest filled level lies over the conduction edge or within 0.6 eV of it, so in a larger cell the band may take its electrons."], "note_on_the_runs": "A run of rough relaxations has up to four, with the time of all and the steps of the longest.", "run_times": ["rough r²SCAN relaxations of a search, in our DFT code, 50 runs (168 atoms): 66 to 1,881 s each on 4 vCPUs (AMD EPYC, Intel Xeon).", "relaxations with a learned potential, and not DFT, 2 runs (168 atoms): 7 to 9 s each on one shared H100.", "r²SCAN relaxation and single point, in our DFT code, 4 runs (168 atoms): 170 to 1,081 s each on 8 vCPUs (AMD EPYC 9755, Intel Xeon).", "single points in HSE06, DD-PBE0, HISS, with the search for lower states, in our DFT code, 4 runs (168 atoms): 38 to 170 s each on one H100.", "HSE06 relaxation and single point, in our DFT code, 4 runs (168 atoms): 20 to 66 s each on one H100.", "r²SCAN force constants by finite differences, in our DFT code, 3 runs (168 atoms): 186 to 404 s each on 8 vCPUs (AMD EPYC, AMD EPYC 9755).", "the molecule O₂ in each method, in our DFT code (2 atoms): 43 s on one H200.", "the molecule H₂ in each method, in our DFT code (2 atoms): 56 s on one H200.", "single points in r²SCAN, HSE06, DD-PBE0, HISS, with the search for lower states, in our DFT code (168 atoms): 125 s on one H100.", "single points in HSE06, with the search for lower states, in our DFT code (168 atoms): 35 s on one H100."]}